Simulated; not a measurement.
{"series": "infrared bands: on amorphous InGaZnO₄ with 6.9 OH per nm²: MCl₄ binds at O–H and loses Cl as HCl", "what_changes": "the central atom M", "about": "These values are gathered from the members' own records, and the series may have further members that aren't given here. A pair of members is compared in the methods that have both. The methods disagree on it if two put it in opposite orders, each by more than any stated margin, and it's otherwise too close to tell if one is within that margin. Signs are counted likewise. A percentage is null where the mean size is within the margin. Agreement between methods doesn't show that they're right.", "quantities": [{"quantity": "the harmonic wavenumber of the mean O–H stretch of OH on A and M, after the step, in cm⁻¹", "methods_and_checks": ["Plane-wave PAW DFT on slabs in VASP 6.6.1, with each method's force constants at its own minimum, for the atoms around the named group alone. In the quantity's name, M stands for an added group's central atom, A for one of the face's own atoms other than C, N, O or a chalcogen, and Hal for a halogen. A mean is over r²SCAN+rVV10's modes of that motion, by our code's assignment, whatever their phase or intensity, so neither it nor a highest mode need be where a member's band peaks. The other methods' modes are matched to those. Anharmonicity, which these values lack, lowers a stretch of H by about 4%, or more if it's hydrogen-bonded. Against 27 measured bands of groups on oxides and nitrides, mostly as powders or films, r²SCAN+rVV10's wavenumbers (with anharmonicity for stretches of H, and otherwise harmonic) are a median 1.5% off, or 27 cm⁻¹, with 11 too high. 25 are within 6%, and the worst is 9% off. Of 24 differences of 20 cm⁻¹ or more between like bands, 19 have the right sign, and their median error is 60%. 2 more measured bands couldn't be matched with a calculated one. 1 hadn't finished, and couldn't turn the verdict. That missed our marks, which were a median of 2.5%, nine in ten within 6%, four signs in five, and differences to 50%."], "members": [{"member": "Hf", "note": "Here it's the mean O–H stretch of OH on Ga and Hf.", "r²SCAN+rVV10": 3759.0, "rev-vdW-DF2": 3632.0, "PBEsol": 3657.0}, {"member": "Ti", "note": "Here it's the mean O–H stretch of OH on Ga and Ti.", "r²SCAN+rVV10": 3686.0, "rev-vdW-DF2": 3565.0, "PBEsol": 3591.0}], "agreement": {"margin": 10.0, "all methods": {"on_each_member's_sign": {"agree": 2, "disagree": 0}, "on_each_pair's_order": {"agree": 1, "disagree": 0}}, "rev-vdW-DF2 against r²SCAN+rVV10": {"on_each_member's_sign": {"agree": 2, "disagree": 0}, "on_each_pair's_order": {"agree": 1, "disagree": 0}, "mean_difference": -124.0, "mean_absolute_difference_as_percent_of_the_mean_size": 3.3, "mean_absolute_difference_in_changes_between_members_as_percent_of_their_mean_size": 8.2}, "PBEsol against r²SCAN+rVV10": {"on_each_member's_sign": {"agree": 2, "disagree": 0}, "on_each_pair's_order": {"agree": 1, "disagree": 0}, "mean_difference": -98.5, "mean_absolute_difference_as_percent_of_the_mean_size": 2.6, "mean_absolute_difference_in_changes_between_members_as_percent_of_their_mean_size": 9.6}}}, {"quantity": "the harmonic wavenumber of the mean O–H stretch of weakly hydrogen-bonded OH on two A, after the step, in cm⁻¹", "methods_and_checks": ["Plane-wave PAW DFT on slabs in VASP 6.6.1, with each method's force constants at its own minimum, for the atoms around the named group alone. In the quantity's name, M stands for an added group's central atom, A for one of the face's own atoms other than C, N, O or a chalcogen, and Hal for a halogen. A mean is over r²SCAN+rVV10's modes of that motion, by our code's assignment, whatever their phase or intensity, so neither it nor a highest mode need be where a member's band peaks. The other methods' modes are matched to those. Anharmonicity, which these values lack, lowers a stretch of H by about 4%, or more if it's hydrogen-bonded. Against 27 measured bands of groups on oxides and nitrides, mostly as powders or films, r²SCAN+rVV10's wavenumbers (with anharmonicity for stretches of H, and otherwise harmonic) are a median 1.5% off, or 27 cm⁻¹, with 11 too high. 25 are within 6%, and the worst is 9% off. Of 24 differences of 20 cm⁻¹ or more between like bands, 19 have the right sign, and their median error is 60%. 2 more measured bands couldn't be matched with a calculated one. 1 hadn't finished, and couldn't turn the verdict. That missed our marks, which were a median of 2.5%, nine in ten within 6%, four signs in five, and differences to 50%."], "members": [{"member": "Hf", "note": "Here it's the mean O–H stretch of weakly hydrogen-bonded OH on two Zn.", "r²SCAN+rVV10": 3718.0, "rev-vdW-DF2": 3569.0, "PBEsol": 3537.0}, {"member": "Ti", "note": "Here it's the mean O–H stretch of weakly hydrogen-bonded OH on two Zn.", "r²SCAN+rVV10": 3782.0, "rev-vdW-DF2": 3634.0, "PBEsol": 3621.0}], "agreement": {"margin": 10.0, "all methods": {"on_each_member's_sign": {"agree": 2, "disagree": 0}, "on_each_pair's_order": {"agree": 1, "disagree": 0}}, "rev-vdW-DF2 against r²SCAN+rVV10": {"on_each_member's_sign": {"agree": 2, "disagree": 0}, "on_each_pair's_order": {"agree": 1, "disagree": 0}, "mean_difference": -148.0, "mean_absolute_difference_as_percent_of_the_mean_size": 4.0, "mean_absolute_difference_in_changes_between_members_as_percent_of_their_mean_size": 1.6}, "PBEsol against r²SCAN+rVV10": {"on_each_member's_sign": {"agree": 2, "disagree": 0}, "on_each_pair's_order": {"agree": 1, "disagree": 0}, "mean_difference": -171.0, "mean_absolute_difference_as_percent_of_the_mean_size": 4.6, "mean_absolute_difference_in_changes_between_members_as_percent_of_their_mean_size": 31.2}}}, {"quantity": "the harmonic wavenumber of the highest heavy-atom stretch of O on A and M, after the step, in cm⁻¹", "methods_and_checks": ["Plane-wave PAW DFT on slabs in VASP 6.6.1, with each method's force constants at its own minimum, for the atoms around the named group alone. In the quantity's name, M stands for an added group's central atom, A for one of the face's own atoms other than C, N, O or a chalcogen, and Hal for a halogen. A mean is over r²SCAN+rVV10's modes of that motion, by our code's assignment, whatever their phase or intensity, so neither it nor a highest mode need be where a member's band peaks. The other methods' modes are matched to those. Anharmonicity, which these values lack, lowers a stretch of H by about 4%, or more if it's hydrogen-bonded. Against 27 measured bands of groups on oxides and nitrides, mostly as powders or films, r²SCAN+rVV10's wavenumbers (with anharmonicity for stretches of H, and otherwise harmonic) are a median 1.5% off, or 27 cm⁻¹, with 11 too high. 25 are within 6%, and the worst is 9% off. Of 24 differences of 20 cm⁻¹ or more between like bands, 19 have the right sign, and their median error is 60%. 2 more measured bands couldn't be matched with a calculated one. 1 hadn't finished, and couldn't turn the verdict. That missed our marks, which were a median of 2.5%, nine in ten within 6%, four signs in five, and differences to 50%."], "members": [{"member": "Hf", "note": "Here it's the highest heavy-atom stretch of O on Ga and Hf.", "r²SCAN+rVV10": 832.0, "rev-vdW-DF2": 805.0, "PBEsol": 817.0}, {"member": "Ti", "note": "Here it's the highest heavy-atom stretch of O on Ga and Ti.", "r²SCAN+rVV10": 867.0, "rev-vdW-DF2": 837.0, "PBEsol": 852.0}], "agreement": {"margin": 10.0, "all methods": {"on_each_member's_sign": {"agree": 2, "disagree": 0}, "on_each_pair's_order": {"agree": 1, "disagree": 0}}, "rev-vdW-DF2 against r²SCAN+rVV10": {"on_each_member's_sign": {"agree": 2, "disagree": 0}, "on_each_pair's_order": {"agree": 1, "disagree": 0}, "mean_difference": -28.5, "mean_absolute_difference_as_percent_of_the_mean_size": 3.4, "mean_absolute_difference_in_changes_between_members_as_percent_of_their_mean_size": 8.6}, "PBEsol against r²SCAN+rVV10": {"on_each_member's_sign": {"agree": 2, "disagree": 0}, "on_each_pair's_order": {"agree": 1, "disagree": 0}, "mean_difference": -15.0, "mean_absolute_difference_as_percent_of_the_mean_size": 1.8, "mean_absolute_difference_in_changes_between_members_as_percent_of_their_mean_size": 0.0}}}]}